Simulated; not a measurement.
{"formula": "K9O2Br3F", "space_group": "P-3m1", "property": "electric field gradients and quadrupole couplings", "method": {"name": "r²SCAN+rVV10", "program": "dft", "known_error": "In our tests on 74 crystals, 83 quadrupole couplings of various elements lay typically 10% from the measured ones, and within 25% four times in five, though small ones can be far off."}, "notes": ["The gradients are for atoms at rest. Vzz is the tensor's principal value of largest size. A coupling is the size of eQVzz/h, for the isotope's tabulated quadrupole moment Q (Stone, IAEA, INDC(NDS)-0833, 2021). A site's number counts its element's sites in the structure's order."], "caution": "Some of these results are doubtful; see the notes after them.", "structure": {"cell": {"a": 7.388, "c": 9.06}, "sites": [["K", "3e", 0.5, 0, 0], ["K", "6i", 0.1704, 0.8296, 0.327], ["O", "2d", "1/3", "2/3", 0.1701], ["Br", "1a", 0, 0, 0], ["Br", "2d", "1/3", "2/3", 0.6604], ["F", "1b", 0, 0, 0.5]], "relaxed_in": "r²SCAN+rVV10", "starting_structure": "a calculated one from the Alexandria database"}, "values": {"sites": {"K1": {"Vzz_1e21_V_per_m2": -8.57, "asymmetry": 0.01, "isotope": "39K", "quadrupole_coupling_size_MHz": 12.5, "highest_NQR_line_MHz": 6.25}, "K2": {"Vzz_1e21_V_per_m2": -6.37, "asymmetry": 0.01, "isotope": "39K", "quadrupole_coupling_size_MHz": 9.29, "highest_NQR_line_MHz": 4.64}, "O": {"Vzz_1e21_V_per_m2": 0.04, "asymmetry": 0.0, "isotope": "17O", "quadrupole_coupling_size_MHz": 0.025, "highest_NQR_line_MHz": 0.007}, "Br1": {"Vzz_1e21_V_per_m2": 2.02, "asymmetry": 0.0, "Vzz_axis": "along c", "isotope": "79Br", "quadrupole_coupling_size_MHz": 15.1, "highest_NQR_line_MHz": 7.53}, "Br2": {"Vzz_1e21_V_per_m2": -1.04, "asymmetry": 0.0, "Vzz_axis": "along c", "isotope": "79Br", "quadrupole_coupling_size_MHz": 7.73, "highest_NQR_line_MHz": 3.87}, "F": {"Vzz_1e21_V_per_m2": 0.03}}}, "ground_state": {"method": "r²SCAN+rVV10", "program": "dft", "energy_above_hull_meV_per_atom": 64, "magnetic_order": "none"}, "notes_on_the_results": {"notes": ["At Br2, a coarser mesh of k-points changes the gradient by 8%.", "By Löwdin's projections, Br1's p orbital along the axis of Vzz holds 1.90 electrons, and the two across it 1.91 each on average; Br2's p orbital along the axis of Vzz holds 1.91 electrons, and the two across it 1.91 each on average. These counts move charge from anions to cations, so they compare only between sites with like neighbours, and to about 0.03 electron. In our tests an imbalance of under 0.2 electron followed the gradient poorly.", "At K1, K2, O and F, a coarser mesh of k-points may change the gradient by up to a quarter, or by 0.04 × 10²¹ V/m² where it is small.", "At F the asymmetry comes out as 0.00. Only Vzz is given as a value, and it shows only that the gradient is near zero, since in a metal so small a one may be mostly the k-mesh's noise.", "The remaining notes are on the crystal's structure and ground state.", "The ground state's Fermi level lies about 1.1 eV above a gap of about 1.4 eV, with 1 electron between them for every 15 atoms."]}, "run_times": {"this_property": ["r²SCAN+rVV10 single point with electric field gradients, 2 runs (15 atoms): 11 s (288 k-points) and 20 s (525 k-points) on 16 vCPUs (Intel Xeon).", "r²SCAN+rVV10 single point (15 atoms, 288 k-points): 16 s on 16 vCPUs (Intel Xeon).", "Together these used 13 vCPU-minutes."]}}